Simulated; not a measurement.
{"formula": "Ti4Mn3Pt", "space_group": "Pmmm", "property": "magnetic moments under pressure", "method": {"name": "r²SCAN, from cells of slightly less and more volume with the shape and atoms relaxed, at 0 K", "program": "dft", "known_error": "In our tests of r²SCAN on three strongly magnetic metals, the net moment's fall with pressure was within 12% of the measured one in two of them, but three times too small in YFe₂, and in 29 crystals whose d ln m/d ln V was 1 or more, another meta-GGA found no magnetic order in half, and typically differed by a factor of two in the rest."}, "notes": ["The values leave out spin–orbit coupling.", "The remaining notes are on the crystal's structure and ground state.", "r²SCAN can give a metal moments that are too large, or that the real one lacks, and can choose the wrong order."], "values": {"log_moment_slope_with_log_volume": 8.2, "hydrostatic_bulk_modulus_GPa": 150}, "structure": {"cell": {"a": 3.048, "b": 4.33, "c": 8.391}, "sites": [["Ti", "1a", 0, 0, 0], ["Ti", "1c", 0, 0, 0.5], ["Ti", "2r", 0, 0.5, 0.2347], ["Mn", "1f", 0.5, 0.5, 0], ["Mn", "2s", 0.5, 0, 0.2507], ["Pt", "1h", 0.5, 0.5, 0.5]], "relaxed_in": "r²SCAN", "starting_structure": "a calculated one from the Alexandria database"}, "ground_state": {"method": "r²SCAN", "program": "dft", "energy_above_hull_meV_per_atom": 30, "magnetic_order": "ferrimagnetic"}, "notes_on_the_results": {"notes": ["With 2% less and more volume (steps of 0.02 in ln V), and the shape and atoms relaxed, in the same magnetic order, the pressure changes by +3.18 and −2.80 GPa, which is a bulk modulus of 150 GPa. Each 1% of volume changes a by 0.38%, b by 0.31% and c by 0.31%.", "The integral of the spin density's size, which is 0.80 μB per atom, changes by −16.47% when squeezed and by +16.34% when stretched, so d ln m/d ln V is 8.20. The net moment changes by −0.101 and +0.067 μB per formula unit."]}, "run_times": {"this_property": ["r²SCAN relaxation in a fixed cell, 6 runs (8 atoms, 800 k-points, spin-polarised): from 9 s (1 step) to 32 s (3 steps) on 16 vCPUs, summing to 2.1 min."]}}